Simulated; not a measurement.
{"formula": "RbBiGeS4", "space_group": "P2_1/c", "property": "relaxed structure and ground state", "method": {"name": "HSEsol", "program": "dft", "in_general": "The crystal is relaxed with density functional theory in a plane-wave PAW code, using HSEsol, a hybrid of PBEsol with a quarter of exact exchange at short range, with spin. DFT starts from a learned potential's guess (PET-MAD or PET-OMat) where that lies near the starting structure, and from the starting structure too where the guess goes far. A few collinear magnetic orders are tried wherever a moment survives, and the relaxation keeps the starting symmetry unless such an order lowers it. All this is at 0 K, for perfectly ordered crystals, without zero-point energy, spin–orbit coupling, a Hubbard U or long-range dispersion forces. Here r²SCAN relaxes each crystal first and searches its magnetic orders. HSEsol then relaxes it again on a coarser k-mesh, and its energy is corrected to the usual mesh by the change that r²SCAN shows between the two. In HSE06, where we tested it, that leaves an error of about 2 meV per atom in an insulator, and up to 20 in a metal. Where both functionals give a crystal no moments and a gap of over 0.15 eV, and r²SCAN shows that the coarser mesh displaces its structure, that is corrected in the same way.", "caveats": ["Spin–orbit coupling, which is left out, may narrow this gap. In our tests on 266 insulators with bismuth, pooled over methods from PBE and r²SCAN to hybrids and G₀W₀, it took 0.45 eV off the gap in the median, and up to 1.7.", "HSEsol keeps HSE06's screening length, which HSE06's authors chose partly by its agreement with 13 solids' measured band gaps, and this crystal may have been among them."]}, "values": {"volume_Å3_per_atom": 27.09, "density_g_per_cm3": 4.34, "formation_energy_eV_per_atom": -0.709, "band_gap_eV": 2.61, "least_direct_gap_eV": 2.8, "magnetic_order": "none"}, "structure": {"cell": {"a": 6.569, "b": 6.791, "c": 17.862, "beta": 107.82}, "sites": [["Rb", "4e", 0.2224, 0.2457, 0.466], ["Bi", "4e", 0.265, 0.1942, 0.2206], ["Ge", "4e", 0.2894, 0.7315, 0.8398], ["S", "4e", 0.079, 0.7433, 0.4136], ["S", "4e", 0.0864, 0.668, 0.7177], ["S", "4e", 0.4826, 0.5117, 0.1358], ["S", "4e", 0.5061, 0.0054, 0.147]], "relaxed_in": "HSEsol", "starting_structure": "a measured one from the Crystallography Open Database", "before_relaxation": {"space_group": "P2_1/c", "cell": {"a": 6.586, "b": 6.856, "c": 17.981, "beta": 109.07}, "sites": [["Rb", "4e", 0.2097, 0.2431, 0.4646], ["Bi", "4e", 0.2653, 0.1829, 0.2193], ["Ge", "4e", 0.2988, 0.7263, 0.8437], ["S", "4e", 0.087, 0.7398, 0.4152], ["S", "4e", 0.0954, 0.6712, 0.719], ["S", "4e", 0.4796, 0.521, 0.1309], ["S", "4e", 0.4964, 0.0103, 0.1426]]}}, "measured": ["Measured at 153 K: a = 6.586 Å, b = 6.856 Å, c = 17.981 Å and β = 109.07° (Yao et al., Inorganic Chemistry, 2002; COD 4319064). The relaxed volume is 1.1% smaller. In the measured cell, the relaxed fractional coordinates put every atom within 0.11 Å of its measured place."], "notes_on_the_results": {"notes": ["Relaxed RbBiGeS₄: space group P2_1/c, 28 atoms in the primitive cell, 27.09 Å³ per atom, 4.34 g/cm³", "Neighbours: Rb has 8 S at 3.34 to 3.62 Å. Bi has 7 S at 2.68 to 3.21 Å. Ge has 4 S at 2.18 to 2.22 Å [GeS₄ tetrahedron, angles 103 to 117°]. S1 has 1 Ge at 2.19 Å, 1 Bi at 2.77 Å (Ge–S–Bi 89°) and 3 Rb (1 at 3.34, 1 at 3.56 and 1 at 3.59 Å). S2 has 1 Ge at 2.22 Å, 2 Bi at 2.72 and 3.00 Å and 1 Rb at 3.34 Å. S3 has 1 Ge at 2.18 Å, 2 Bi at 2.87 and 3.21 Å and 2 Rb at 3.43 and 3.46 Å. S4 has 1 Ge at 2.20 Å, 2 Bi at 2.68 and 3.18 Å and 2 Rb at 3.54 and 3.62 Å. The shortest Bi–Ge distance is 3.45 Å and Rb–Ge 3.94 Å.", "Formation energy: −0.709 eV per atom, from bcc Rb (space group Im-3m), rhombohedral Bi (space group R-3m), Ge (space group Fd-3m) and orthorhombic S₈ (space group Fddd).", "Magnetism: no moments.", "r²SCAN had relaxed the crystal to 28.20 Å³ per atom.", "Band gap (HSEsol): 2.61 eV, indirect, from a point near k = (0.24, 0.17, −0.5) to the zone-boundary point k = (0.5, 0, 0). The least direct gap is 2.80 eV, at the zone-boundary point k = (0.5, 0, 0). Spin–orbit coupling, which is left out, may narrow this gap. In our tests on 266 insulators with bismuth, pooled over methods from PBE and r²SCAN to hybrids and G₀W₀, it took 0.45 eV off the gap in the median, and up to 1.7. On this structure r²SCAN's gap is 2.23 eV, and its least direct gap is 2.37 eV. Here k is in the reciprocal axes of the conventional cell."]}, "run_times": {"this_calculation": ["r²SCAN single point, 3 runs (28 atoms): from 14 s to 26 s (both of those: 60 k-points) on 16 vCPUs, summing to 60 s.", "r²SCAN single point (28 atoms, 9 k-points): 10 s on 4 vCPUs (AMD EPYC).", "r²SCAN relaxation (28 atoms, 12 k-points, 9 steps): 21 s on 16 vCPUs (Intel Xeon).", "HSEsol relaxation (28 atoms, 9 k-points, 9 steps): 20 min on 16 vCPUs (Intel Xeon).", "r²SCAN single point with band energies, 3 runs (28 atoms, 12 k-points): from 18 s (bands at 15 k-points) to 21 s (bands at 27 k-points) on 16 vCPUs, summing to 59 s.", "HSEsol single point with band energies (28 atoms, 18 k-points, bands at 2 k-points): 10 min on 32 vCPUs (AMD EPYC).", "Together these used 11 vCPU-hours."]}}